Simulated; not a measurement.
{"formula": "CaPt2", "space_group": "Fd-3m", "property": "surface energy and work function", "of": {"face": "(1 1 1)", "termination": "half a plane of Pt, with Ca at 0.55 Å beneath it as cut"}, "method": {"name": "r²SCAN on a slab", "program": "dft", "known_error": "In our r²SCAN tests, work functions were 0.2 eV too low on average and up to 0.7 (37 faces of 16 crystals), and five elements' mean surface energies within 21% of measurement; compounds' are untested."}, "notes": ["The surface stress is rough: in our test on one face of a metal, it went from 0.8 to 1.9 N/m with the mesh and the thickness.", "The cut leaves half of one plane on each side, and a face that ends in a whole plane can have very different values.", "The cut breaks 35.5 Ca–Pt (3.17 Å), 11.8 Ca–Ca (3.31 Å) and 11.8 Pt–Pt (2.71 Å) bonds per nm², for the two new faces together.", "The slab is bare and stoichiometric. A learned potential (PET-OMat) chose its cut and starting positions, from which r²SCAN relaxed it. A reconstruction may have been missed, and no other thickness was tried.", "The values leave out spin–orbit coupling."], "structure": {"origin_choice": 2, "cell": {"a": 7.652}, "sites": [["Ca", "8a", 0.125, 0.125, 0.125], ["Pt", "16d", 0.5, 0.5, 0.5]], "relaxed_in": "r²SCAN", "starting_structure": "a calculated one from the Materials Project", "slab": {"atoms": 48, "thickness_A": 17.7, "surface_cell": {"a": 5.41, "b": 9.37, "gamma": 90.0}}}, "values": {"surface_energy_J_per_m2": 1.4, "work_function_eV": 3.03, "tensile_surface_stress_averaged_over_directions_N_per_m": 2.4, "outer_atoms_move_out_from_slab_middle_A": {"Pt": -0.06}}, "ground_state": {"method": "r²SCAN", "program": "dft", "energy_above_hull_meV_per_atom": 0, "magnetic_order": "none"}, "notes_on_the_results": {"notes": ["Another cut of this face gives 1.46 J/m², as the mean of its two sides."]}, "run_times": {"this_property": ["The learned potential PET-OMat, first guess at the structure, which DFT may not use (6 atoms): 10 s on 4 vCPUs (Intel Xeon).", "The learned potential PET-OMat, screening and relaxations of candidate slabs, 3 runs (at most 112 atoms): from 34 s (1 face) to 1.9 min (7 faces) on 16 vCPUs (Intel Xeon), summing to 3.0 min.", "r²SCAN relaxation in a fixed cell, 3 runs (cell with vacuum): from 4 s (24 atoms, 49 k-points, 4 steps) to 5 s (48 atoms, 28 k-points, 6 steps) on one H100 GPU, summing to 14 s.", "r²SCAN relaxation in a fixed cell, 4 runs (cell with vacuum): from 35 s (30 atoms, 35 k-points, 4 steps) to 72 s (30 atoms, 35 k-points, 5 steps) on 16 vCPUs (AMD EPYC), summing to 3.5 min.", "r²SCAN single point, 7 runs: from 26 s (6 atoms, 1,500 k-points) to 3.1 min (48 atoms, 64 k-points, cell with vacuum) on 4 vCPUs, summing to 9.3 min.", "r²SCAN single point (48 atoms, 60 k-points, cell with vacuum): 5 s on one H100 GPU.", "r²SCAN single point, 5 runs: from 40 s (12 atoms, 850 k-points) to 1.8 min (30 atoms, 80 k-points, cell with vacuum) on 16 vCPUs (AMD EPYC), summing to 5.8 min.", "Together these used 3.9 vCPU-hours and 19 s of an H100.", "These runs were for 7 cuts of its faces together."]}}